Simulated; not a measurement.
{"property": "local vibrational modes of a defect", "host": "bulk 2H-MoS₂", "formula": "MoS2", "defect": "a vacancy of Mo paired with an interstitial H", "symbol": "v_Mo–H_i", "charge": "-3", "space_group_of_the_host": "P6_3/mmc", "series": ["Local modes of an interstitial H paired with another defect, in bulk 2H-MoS₂", "Local modes of v_Mo–H_i in bulk 2H-MoS₂, by charge", "Local modes of v_Mo–H_i(-3) across hosts"], "method": "Every value is calculated by DFT, and not measured, in the plane-wave PAW program VASP 6.6.1, and is in the meta-GGA r²SCAN unless it's under another method's name. The cell has 72 sites, on the measured lattice (Physical Review B 65, 0921051, 2002), with one mean-value k-point, a cutoff of 500 eV and the PAW files H_GW, Mo_sv_GW and S_GW. Its charge has a uniform background, and its forces no correction for that. Each run began with a rough one in PBEsol, from neutral atoms, whose mismatch in charge can set off a BRMIX warning there. The form and spin that it starts from were the lowest at this charge in HSE06, in a search of many sites, shapes and spins in our DFT code, on an earlier build, in which this charge is stable for some Fermi levels. That leaves out states whose carrier spreads into the host's bands. Such a search misses a lower form in about 4% of cases. r²SCAN relaxed that start, and moved the light atom (H#1) by ±0.02 Å along three axes. The other force constants began as the perfect supercell's in r²SCAN, with guessed springs for new bonds. Those that a local mode needs were then calculated, by further moves along it, until at least 95% of it lay along calculated moves. That analysis is by our own code. To compare methods, the screened hybrid HSE06 and the GGAs PBEsol and RPBE were each set to relax the defect in that cell, and to move it there along the highest of those modes, up to three (only the highest of a degenerate set), allowing for a small change in their shape. All keep that one lattice. Each method's own would change its values. A stretch's anharmonic levels solve Schrödinger's equation on r²SCAN's curve along that mode alone. That leaves out its coupling to bends, rotation and the neighbours' own motion, which matters most for H between two atoms or in a strong hydrogen bond. There is no dispersion term, spin–orbit coupling, temperature or zero-point expansion of the lattice.", "lab_check": "For modes of H, r²SCAN passed a check against 43 measured lines, mostly stretches, in Si, Ge, III–V and II–VI compounds and oxides. Taking the anharmonic fundamental where one is given, it was 3.3% off on average and 12% at worst, and its changes between defects in one host were 15% off, with the right sign in all 61 that were over 3%. Ten of those stretches have only a harmonic value, which was 5% too high on average. With the same anharmonic shifts, HSE06 was about 4% off (mostly too high), PBEsol 6% (mostly too low) and RPBE 3%. Over both H and heavier atoms, 45 isotope shifts were 4.6% off. Most of the measured lines were read in abstracts, reviews and tables, and no mode in a gap of the host's bands was among them.", "known_error": "In 95 defects in oxides, nitrides and other crystals with wide gaps, a cell of about twice this size changed local modes by 0.5% on average and 2.6% at most, but for one that relaxed otherwise. A 2×2×2 k-mesh changed those of about 120 defects by 0.2% on average and 3% at most. Harder PAW files at 950 eV changed 115 defects' modes by 0.5% on average and 7% at most. Moving every atom changed three defects' by at most 0.2%. A mode near a band's edge can count as local in one cell and not in another, and one can be missed if it's weakly localised, above all in a gap, or if it lies mostly on a displaced neighbour. Under 1,000 cm⁻¹ HSE06's values, which come from its forces, are now and then rough. ", "definitions": "A local mode here lies outside the perfect crystal's phonon bands (over 1% above their top, or in a gap and 2.5% clear of them), and has at least 30% of its kinetic energy on the light atoms and their neighbours. The defect's other atoms may have modes of their own, which are given apart, and only where they were calculated and lie over 2% above the bands. The point group is that of the atoms within about 3 Å of the defect, to 0.05 Å. Modes that it makes degenerate are given as one, at their mean, since the cell's shape and its k-points can split them, and can lower the point group too. Wavenumbers are harmonic unless they're called anharmonic, and are for each element's commonest isotope. Whether a mode shows in infrared absorption or Raman scattering isn't calculated. A light atom's force constants and own wavenumbers are with every other atom held, along its three principal axes, and aren't lines of a spectrum. Its quartiles are those of the wavenumbers among which its kinetic energy along that axis is shared once all atoms move. Inside the host's bands these are rough, since they rest mostly on the perfect crystal's force constants, and are no sharp lines. A small v is a vacancy.", "notes": ["In the search this charge was stable over less than 0.15 eV of Fermi levels in HSE06 and not stable in r²SCAN, so it may not occur in equilibrium.", "In the search r²SCAN preferred a somewhat different structure, so in r²SCAN this one may be metastable."], "structure_in_r²SCAN": {"shape": "One H lies between the sites, with 1 S at 1.35 Å. A 6-fold site of Mo is empty, 3.71 Å from the H.", "point_group": "Cs", "atoms_Å": {"H#1": "0.000 0.000 0.000", "S#2": "-0.001 -0.897 -1.014"}, "largest_force_left_eV/Å": 0.008}, "electrons_in_r²SCAN": {"net_spin_μB": 0, "least_gap_within_one_spin_at_the_k_point_eV": 0.32, "energies_of_other_net_spins_above_it_unrelaxed_eV": {"2 μB": 0.15}}, "top_of_the_host's_phonon_bands_in_r²SCAN": "476 cm⁻¹, from the force constants of a perfect cell of 120 sites. Those lack the long-range field of the longest longitudinal optical waves, which may lie higher, or in a gap. Without that field a gap among the optical bands can also close, and a mode in it then isn't listed.", "local_modes": [{"r²SCAN_wavenumber_cm⁻¹": 2558, "degeneracy": 1, "lies": "438% above the host's phonon bands", "motion": "It mainly stretches S#2–H#1.", "shares_of_its_kinetic_energy": {"H#1": 0.97, "S#2": 0.03}, "moves_for_a_longest_of_1": {"H#1": "0.00 0.67 0.75"}, "changes_of_bonds_with_those_moves": {"H#1–S#2": 1.03}, "direction_of_H#1's_move": "42° from the c axis", "isotopes_in_r²SCAN": [{"change": "D in place of H at H#1", "wavenumber_cm⁻¹": 1836, "shift_cm⁻¹": -722.6, "ratio_of_H's_to_D's": 1.394}, {"change": "³⁴S in place of ³²S at S#2", "wavenumber_cm⁻¹": 2556, "shift_cm⁻¹": -2.2}], "anharmonic_in_r²SCAN": {"fundamental_cm⁻¹": 2435, "change_from_the_harmonic_%": -4.8, "first_overtone_cm⁻¹": 4745, "fundamental_with_D_cm⁻¹": 1773, "ratio_of_H's_to_D's": 1.374, "change_in_S#2–H#1_in_Å_and_energy_in_eV": ["-0.296 1.835", "-0.148 0.341", "0.000 0.000", "0.148 0.196", "0.296 0.604", "0.443 1.058"]}, "by_method_cm⁻¹": {"r²SCAN": 2558, "HSE06": 2601, "PBEsol": 2390, "RPBE": 2484}, "methods'_range_as_%_of_their_mean": 8.4}, {"r²SCAN_wavenumber_cm⁻¹": 687, "degeneracy": 1, "lies": "44% above the host's phonon bands", "motion": "H#1 moves across its bond to S#2: a bend, or wag.", "shares_of_its_kinetic_energy": {"H#1": 0.96, "S#2": 0.03}, "moves_for_a_longest_of_1": {"H#1": "-0.03 -0.73 0.69"}, "direction_of_H#1's_move": "47° from the c axis", "isotopes_in_r²SCAN": [{"change": "D in place of H at H#1", "wavenumber_cm⁻¹": 498, "shift_cm⁻¹": -188.8, "ratio_of_H's_to_D's": 1.379}, {"change": "³⁴S in place of ³²S at S#2", "wavenumber_cm⁻¹": 686, "shift_cm⁻¹": -0.7}], "by_method_cm⁻¹": {"r²SCAN": 687, "HSE06": 683, "PBEsol": 644, "RPBE": 663}, "methods'_range_as_%_of_their_mean": 6.4}, {"r²SCAN_wavenumber_cm⁻¹": 667, "degeneracy": 1, "lies": "40% above the host's phonon bands", "motion": "H#1 moves across its bond to S#2: a bend, or wag.", "shares_of_its_kinetic_energy": {"H#1": 0.95, "S#2": 0.04}, "moves_for_a_longest_of_1": {"H#1": "1.00 -0.02 0.02"}, "direction_of_H#1's_move": "89° from the c axis", "isotopes_in_r²SCAN": [{"change": "D in place of H at H#1", "wavenumber_cm⁻¹": 489, "shift_cm⁻¹": -178.5, "ratio_of_H's_to_D's": 1.365}, {"change": "³⁴S in place of ³²S at S#2", "wavenumber_cm⁻¹": 666, "shift_cm⁻¹": -0.8}], "by_method_cm⁻¹": {"r²SCAN": 667, "HSE06": 687, "PBEsol": 626, "RPBE": 637}, "methods'_range_as_%_of_their_mean": 9.4}], "light_atoms_in_r²SCAN": [{"atom": "H#1", "neighbours_Å": {"S#2": 1.354}, "principal_axes": [{"axis": "0.00 0.66 0.75", "force_constant_eV/Å²": 23.6, "own_wavenumber_cm⁻¹": 2521, "quartiles_cm⁻¹": [2560, 2560, 2560]}, {"axis": "0.04 0.75 -0.66", "force_constant_eV/Å²": 1.68, "own_wavenumber_cm⁻¹": 673, "quartiles_cm⁻¹": [690, 690, 690]}, {"axis": "1.00 -0.03 0.02", "force_constant_eV/Å²": 1.58, "own_wavenumber_cm⁻¹": 653, "quartiles_cm⁻¹": [670, 670, 670]}], "harmonic_zero_point_energy_saved_by_D_meV": 69}], "bonds_by_method_Å": {"H#1–S#2": {"r²SCAN": 1.354, "HSE06": 1.351, "PBEsol": 1.377, "RPBE": 1.363}}, "host_crystal": {"primitive_cell_Å": ["3.1690 0.0000 0.0000", "-1.5845 2.7444 0.0000", "0.0000 0.0000 12.3240"], "supercell_matrices": {"72 sites": [[2, 4, 0], [2, -2, 0], [-1, 0, -1]]}}, "run_times": ["r²SCAN relaxation, force constants and local modes, in VASP, in the small cell (72 atoms): 1,849 s on 16 vCPUs (AMD EPYC).", "HSE06 relaxation and displacements, in VASP, in the small cell (72 atoms): 4,012 s on 32 vCPUs (AMD EPYC).", "PBEsol relaxation and displacements, in VASP, in the small cell (72 atoms): 578 s on 16 vCPUs (AMD EPYC).", "RPBE relaxation and displacements, in VASP, in the small cell (72 atoms): 769 s on 16 vCPUs (AMD EPYC).", "r²SCAN single point at another spin, in VASP, in the small cell (72 atoms): 215 s on 16 vCPUs (Intel Xeon)."]}